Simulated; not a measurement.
{"formula": "Ag4P2S7", "space_group": "C2/c", "property": "vacancy", "of": {"defect": "Ag vacancy", "site": ["Ag", "8f", 0.0394, 0.2153, 0.0538], "charge": 0}, "method": {"name": "r²SCAN supercell, relaxed in a fixed cell", "program": "dft", "known_error": "In 25 pure metals the vacancy's energy was 0.3 eV from the measured one on average and up to 1.1 eV off, and five vacancies other than O's in compounds with a gap were 0.2 to 1.1 eV too low; no alloy or metallic compound was checked, and of magnetic compounds only two oxides, whose O vacancies were 0.3 and 0.9 eV too high."}, "notes": ["It is in a supercell of 78 atoms that repeats every 10.9 Å.", "In the compound the chemical potential of Ag is at most its element's, and wherever it is lower, the vacancy costs less by as much.", "Only the neutral defect was calculated, though in a crystal with a gap a charged one may cost less.", "An element's sites are numbered in the order in which the structure lists them.", "The remaining notes are on the crystal's structure and ground state.", "r²SCAN puts Cu's and Ag's filled d levels too high, so such a compound's gap is typically 0.6 to 1.1 eV too narrow, and can close."], "values": {"formation_energy_with_its_atom_put_in_its_element_eV": 0.87, "the_same_with_no_atom_moved_eV": 1.07, "element_as": "fcc Ag (space group Fm-3m)", "change_of_net_moment_muB": 1.0}, "structure": {"cell": {"a": 10.881, "b": 6.547, "c": 16.333, "beta": 106.73}, "sites": [["Ag", "8f", 0.0394, 0.2153, 0.0538], ["Ag", "8f", 0.2421, 0.2084, 0.662], ["P", "8f", 0.1088, 0.1779, 0.8567], ["S", "4e", 0, -0.0024, 0.25], ["S", "8f", 0.0047, 0.3654, 0.5993], ["S", "8f", 0.1731, 0.064, 0.4359], ["S", "8f", 0.2439, 0.1786, 0.1766]], "relaxed_in": "r²SCAN", "starting_structure": "a measured one from the Crystallography Open Database"}, "ground_state": {"method": "r²SCAN", "program": "dft", "energy_above_hull_meV_per_atom": 0, "magnetic_order": "none"}, "notes_on_the_results": {"notes": ["Of the sites that DFT relaxed, the cheapest is Ag1.", "Relaxing moves the nearest atoms: 4 S by between 0.26 Å inwards and 0.10 Å outwards. The distances that shorten by 0.4 Å or more, to under 3.6 Å, are 1 Ag–S from 3.28 to 2.54 Å, 1 Ag–S from 3.91 to 2.60 Å, 1 Ag–Ag from 3.95 to 3.50 Å, 1 Ag–P from 3.57 to 3.15 Å and 1 Ag–S from 4.86 to 3.52 Å. One further Ag atom moves by 1.6 Å.", "The crystal's gap in r²SCAN is 2.19 eV, and the vacancy leaves 1.0 empty states in it, about 0.3 eV above the valence band.", "A learned potential (PET-OMat) gave DFT its first guesses. It also pushed the atoms around this vacancy to look for other minima, and the lowest that it reached in that way led DFT to the form that counts. Such a search can miss a still lower one. Also relaxed: Ag1 from its first guess, 0.06 eV higher (its largest move is Ag's 0.26 Å); Ag2, 0.10 eV higher (its largest move is S's 0.22 Å)."]}, "run_times": {"this_property": ["The learned potential PET-OMat, relaxations of a supercell with a vacancy (77 atoms, 2 defect positions): 84 s on 16 vCPUs (Intel Xeon).", "r²SCAN relaxation in a fixed cell, 5 runs (3 k-points): from 29 s (77 atoms, 5 steps) to 59 s (77 atoms, spin-polarised, 5 steps) on 16 vCPUs (Intel Xeon), summing to 3.4 min.", "r²SCAN single point, 13 runs: from 12 s (26 atoms, 36 k-points) to 92 s (77 atoms, 12 k-points, spin-polarised) on 16 vCPUs, summing to 7.4 min.", "r²SCAN single point (26 atoms, 9 k-points): 7 s on 4 vCPUs (Intel Xeon).", "Together these used 3.3 vCPU-hours.", "Its runs, timed or not, include those on the perfect crystal, but not any shared ones behind its element's energy."]}}